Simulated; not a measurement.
{"formula": "Hf2ZrNi2Rh2As4", "space_group": "Pm", "property": "relaxed structure and formation energy", "method": {"name": "r²SCAN", "program": "dft", "known_error": "On compounds other than oxides and halides in our tests, it missed measured formation enthalpies by 0.06 eV per atom and volumes by 1.6% on average. Its competing phases and elements may have used any of our builds. Put on one zero, their energies agreed within 0.13 meV per atom in nine of ten, but about one magnetic run in fifty ended in another state."}, "notes": ["A learned potential took the relaxation's first steps, and DFT finished it. No distortion of lower symmetry was looked for, except any that an order of spins or orbitals brings, so the crystal may be unstable against one.", "The values with spin–orbit coupling rest on a further run, with no atom moved. All the others leave it out.", "The hull is built from a list of measured and predicted phases of these elements, in the same method. Most of those were relaxed by a learned potential and then loosely by DFT, which in a few left the potential's cell as it was.", "In our tests the cohesive energies of 22 transition metals missed by 0.4 eV per atom on average, and a compound carries its elements' errors in proportion.", "The states at the Fermi level are averaged over about 0.1 eV.", "A label such as Hf1 counts that element's sites, in the structure's order.", "Our list of phases has no other structure of this formula, so none was compared."], "structure": {"cell": {"a": 6.459, "b": 3.848, "c": 7.35, "beta": 90.33}, "sites": [["Hf", "1a", 0, 0, 0], ["Hf", "1b", 0.4532, 0.5, 0.5142], ["Zr", "1a", 0.5203, 0, 0.1448], ["Ni", "1a", 0.6059, 0, 0.7702], ["Ni", "1b", 0.3431, 0.5, 0.884], ["Rh", "1a", 0.1423, 0, 0.3881], ["Rh", "1b", 0.8153, 0.5, 0.257], ["As", "1a", 0.2345, 0, 0.712], ["As", "1a", 0.7622, 0, 0.4744], ["As", "1b", 0.218, 0.5, 0.1922], ["As", "1b", 0.7243, 0.5, 0.9167]], "relaxed_in": "r²SCAN", "before_relaxation": {"source": "a calculated one from the Open Quantum Materials Database", "space_group": "Pm", "cell": {"a": 6.487, "b": 3.873, "c": 7.419, "beta": 90.2}, "sites": [["Hf", "1a", 0, 0, 0], ["Hf", "1b", 0.4509, 0.5, 0.5116], ["Zr", "1a", 0.5187, 0, 0.1417], ["Ni", "1a", 0.6038, 0, 0.7667], ["Ni", "1b", 0.3405, 0.5, 0.8814], ["Rh", "1a", 0.1393, 0, 0.3866], ["Rh", "1b", 0.8159, 0.5, 0.2559], ["As", "1a", 0.2305, 0, 0.7099], ["As", "1a", 0.7606, 0, 0.4718], ["As", "1b", 0.218, 0.5, 0.1911], ["As", "1b", 0.7249, 0.5, 0.9146]]}}, "values": {"formation_energy_eV_per_atom": -0.857, "energy_above_hull_meV_per_atom": 73, "cohesive_energy_eV_per_atom": 5.41, "band_gap_eV": 0.0, "states_at_fermi_level_per_eV_per_atom": 0.64, "unenhanced_sommerfeld_coefficient_mJ_per_K2_per_mol_of_atoms": 1.5, "density_g_per_cm3": 9.74, "volume_Å3_per_atom": 16.61, "magnetic_order": "none", "formation_energy_with_spin_orbit_eV_per_atom": -0.856, "band_gap_with_spin_orbit_eV": 0.0, "states_at_fermi_level_with_spin_orbit_per_eV_per_atom": 0.63, "dimensions_of_bonding": 3, "is_polar": true, "nearest_neighbours_Å": {"Ni–As": 2.33, "Rh–As": 2.45, "Hf–As": 2.61, "Zr–As": 2.76}, "neighbours": {"Hf1": "5 As (1 at 2.61, 2 at 2.69 and 2 at 2.77 Å), 3 Rh (2 at 2.95 and 1 at 2.99 Å), 3 Ni (1 at 3.05 and 2 at 3.06 Å) and 2 Zr at 3.28 and 3.52 Å", "Hf2": "5 As (2 at 2.79 and 3 at 2.80 Å), 3 Ni (1 at 2.81 and 2 at 2.86 Å), 3 Rh (2 at 2.93 and 1 at 3.02 Å) and 2 Zr at 3.36 Å [1 more As at 3.43 Å]", "Zr": "5 As (2 at 2.76 and 3 at 2.88 Å), 3 Ni (1 at 2.81 and 2 at 2.94 Å), 3 Rh (2 at 2.83 and 1 at 3.03 Å) and 4 Hf (1 at 3.28, 2 at 3.36 and 1 at 3.52 Å) [1 more As at 3.67 Å]", "Ni1": "4 As (2 at 2.33, 1 at 2.40 and 1 at 2.43 Å), 2 Ni at 2.70 Å, 1 Zr at 2.81 Å and 3 Hf (2 at 2.86 and 1 at 3.05 Å) [NiAs₄ tetrahedron, angles 105 to 114°]", "Ni2": "4 As (2 at 2.40, 1 at 2.41 and 1 at 2.47 Å), 2 Ni at 2.70 Å, 3 Hf (1 at 2.81 and 2 at 3.06 Å) and 2 Zr at 2.94 Å [NiAs₄ tetrahedron, angles 104 to 113°]", "Rh1": "4 As (3 at 2.45 and 1 at 2.54 Å), 3 Hf (2 at 2.93 and 1 at 2.99 Å), 2 Rh at 3.01 Å and 1 Zr at 3.03 Å", "Rh2": "4 As (2 at 2.53, 1 at 2.57 and 1 at 2.65 Å), 2 Zr at 2.83 Å, 3 Hf (2 at 2.95 and 1 at 3.02 Å) and 2 Rh at 3.01 Å", "As1": "3 Ni (2 at 2.40 and 1 at 2.43 Å), 1 Rh at 2.45 Å and 3 Hf (1 at 2.61 and 2 at 2.80 Å)", "As2": "1 Ni at 2.40 Å, 3 Rh (2 at 2.53 and 1 at 2.54 Å), 2 Hf at 2.79 Å and 1 Zr at 2.88 Å", "As3": "1 Ni at 2.41 Å, 3 Rh (2 at 2.45 and 1 at 2.65 Å), 2 Zr at 2.76 Å and 3 Hf (2 at 2.77 and 1 at 2.80 Å)", "As4": "3 Ni (2 at 2.33 and 1 at 2.47 Å), 1 Rh at 2.57 Å, 2 Hf at 2.69 Å and 2 Zr at 2.88 Å"}, "shortest_distances_of_other_pairs_Å": {"Hf–Hf": 3.85, "Zr–Zr": 3.85}, "lowest_mixture_of_other_formulas": [{"formula": "HfRhAs", "space_group": "F-43m", "share_of_atoms": 0.487, "formation_energy_eV_per_atom": -1.073, "structure_is_from": "Alexandria"}, {"formula": "Zr2Ni3As3", "space_group": "Pnma", "share_of_atoms": 0.364, "formation_energy_eV_per_atom": -0.861, "structure_is_from": "OQMD"}, {"formula": "Hf3Ni7As4", "space_group": "C2/m", "share_of_atoms": 0.091, "formation_energy_eV_per_atom": -0.669, "structure_is_by_analogy": true}, {"formula": "RhAs2", "space_group": "P2_1/c", "share_of_atoms": 0.058, "formation_energy_eV_per_atom": -0.568, "structure_is_from": "the Materials Project"}], "energy_above_that_mixture_meV_per_atom": 73}, "notes_on_the_results": {"notes": ["Through its 5 As, Hf1 shares edges with 2 Hf, 2 Zr, 3 Ni and 3 Rh, and corners with 4 Hf (Hf–As–Hf 135 to 136°), 4 Zr, 5 Ni and 3 Rh. Through its 5 As, Hf2 shares edges with 2 Hf, 2 Zr, 3 Ni and 3 Rh, and corners with 4 Hf (Hf–As–Hf 135 to 136°), 3 Ni and 5 Rh. Through its 5 As, Zr shares edges with 4 Hf, 2 Zr, 3 Ni and 3 Rh, and corners with 4 Hf, 3 Ni and 5 Rh. Through its 4 As, Ni1 shares edges with 3 Hf, 1 Zr and 2 Ni, and corners with 3 Hf, 3 Zr, 2 Ni (Ni–As–Ni 111°) and 6 Rh. Through its 4 As, Ni2 shares edges with 3 Hf, 2 Zr and 2 Ni, and corners with 5 Hf, 2 Ni (Ni–As–Ni 106°) and 6 Rh. Through its 4 As, Rh1 shares edges with 3 Hf, 1 Zr and 2 Rh, and corners with 5 Hf, 3 Zr, 6 Ni and 2 Rh (Rh–As–Rh 103°). Through its 4 As, Rh2 shares edges with 3 Hf, 2 Zr and 2 Rh, and corners with 3 Hf, 2 Zr, 6 Ni and 2 Rh (Rh–As–Rh 99°).", "The formation energy is relative to hcp Hf, ω-Zr (lower in r²SCAN than its usual form), ferromagnetic fcc Ni, fcc Rh and black As (not its usual form).", "No lower state came from starting with parallel or opposed spins."]}, "run_times": {"relaxation_and_ground_state": ["The learned potential PET-OMat, first guess at the structure, which DFT may not use (11 atoms): 11 s on 4 vCPUs (AMD EPYC).", "r²SCAN single point, 4 runs (11 atoms): from 24 s (192 k-points, light settings) to 32 s (48 k-points, spin-polarised) on 4 vCPUs (AMD EPYC), summing to 1.9 min.", "r²SCAN single point, 9 runs: from 16 s (11 atoms, 192 k-points, spin-polarised, light settings) to 74 s (22 atoms, 90 k-points, spin-polarised, light settings) on 16 vCPUs (AMD EPYC), summing to 5.1 min.", "r²SCAN relaxation (11 atoms, 210 k-points, 8 steps): 32 s on 16 vCPUs (AMD EPYC).", "r²SCAN single point with band energies (11 atoms, 240 k-points, bands at 334 k-points): 42 s on 16 vCPUs (AMD EPYC).", "r²SCAN single point with density of states (11 atoms, 96 k-points, 768-point k-mesh for the density of states): 21 s on 16 vCPUs (AMD EPYC).", "r²SCAN+SOC single point with density of states (11 atoms, 96 k-points, 768-point k-mesh for the density of states): 81 s on 16 vCPUs (AMD EPYC).", "Together these used 2.3 vCPU-hours."]}}